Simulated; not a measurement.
{"formula": "Sr2CoNbO6", "space_group": "Fm-3m", "property": "Seebeck coefficient against doping and temperature", "of": {"carriers": "holes"}, "method": {"name": "Boltzmann equation at a constant relaxation time, on r²SCAN+U's bands with spin–orbit coupling", "program": "The DFT code and BoltzTraP2 26.3.1", "known_error": "In our only tests with gaps over 1 eV in r²SCAN, on three oxides and TiCoSb, whose gaps reach 2.2 eV, it fell short of all 14 measured coefficients, typically by a third."}, "notes": ["BoltzTraP2 interpolated the bands from 186 k-points that symmetry leaves distinct, and misses further points near the edges by about 1 meV.", "Each mass is that of one parabolic band with as many holes and the same conductivity or Seebeck coefficient.", "While one sign of carrier conducts, the coefficient depends on how the relaxation time changes with energy, and not on its length. The second set of values has scattering in proportion to the density of states, which in doped crystals missed measurements by more, nearly always falling short, and sometimes had the wrong sign.", "Doping only moves the Fermi level in the static crystal's bands, which is crude at 10²¹ per cm³. Phonon drag and polarons are left out, and whether the crystal can be so doped or so heated isn't calculated.", "The remaining notes are on the crystal's structure and ground state.", "In a compound of low-spin Fe, Co or Ni without moments, the gap in r²SCAN+U can be too wide as well as too narrow."], "caution": "Some of these results are doubtful; see the notes after them.", "values": {"net_doping_per_cm3": [1e+18, 1e+19, 1e+20, 1e+21], "seebeck_coefficient_microvolt_per_K": {"300 K": [812, 614, 417, 227], "600 K": [895, 697, 499, 302], "900 K": [926, 727, 529, 330]}, "seebeck_coefficient_with_scattering_by_density_of_states_microvolt_per_K": {"300 K": [749, 551, 356, 186], "600 K": [860, 661, 464, 271], "900 K": [904, 706, 508, 311]}, "conductivity_over_relaxation_time_1e18_per_ohm_m_s": {"300 K": [0.0065, 0.065, 0.65, 6.4], "600 K": [0.0068, 0.068, 0.68, 6.8], "900 K": [0.0067, 0.067, 0.67, 6.7]}, "fermi_level_below_the_valence_band_top_eV": {"300 K": [-0.17, -0.11, -0.05, 0.01], "600 K": [-0.4, -0.28, -0.17, -0.04], "900 K": [-0.65, -0.47, -0.29, -0.11]}, "conductivity_mass_in_electron_masses": {"300 K": [4.4, 4.4, 4.4, 4.4], "600 K": [4.2, 4.2, 4.2, 4.1], "900 K": [4.2, 4.2, 4.2, 4.2]}, "seebeck_mass_in_electron_masses": {"300 K": [12, 12, 12, 12], "600 K": [11, 11, 11, 11], "900 K": [9.5, 9.5, 9.5, 9.3]}, "highest_power_factor_over_relaxation_time_1e10_W_per_m_K2_s": {"300 K": 33, "600 K": 62, "900 K": 73}, "doping_at_that_power_factor_per_cm3": {"300 K": 1e+21, "600 K": 1e+21, "900 K": 1e+21}, "seebeck_coefficient_at_that_power_factor_microvolt_per_K": {"300 K": 227, "600 K": 302, "900 K": 330}, "gap_of_these_bands_eV": 2.43}, "structure": {"cell": {"a": 7.771}, "sites": [["Sr", "8c", 0.25, 0.25, 0.25], ["Co", "4a", 0, 0, 0], ["Nb", "4b", 0.5, 0.5, 0.5], ["O", "24e", 0.2462, 0, 0]], "relaxed_in": "r²SCAN+U (U = 2.3 eV on Co)", "starting_structure": "a calculated one from the Alexandria database"}, "ground_state": {"method": "r²SCAN+U", "program": "dft", "energy_above_hull_meV_per_atom": 0, "magnetic_order": "none"}, "notes_on_the_results": {"notes": ["The bands have a gap of 2.43 eV, against a gap of 2.46 eV without spin–orbit coupling.", "Within 0.3 eV of their top, the valence bands have maxima at X (3 valleys), at X (3 valleys, 0.06 eV lower), at Γ (one valley, shared by 2 bands, 0.11 eV lower), at Γ (one valley, 0.12 eV lower) and further off at other points. Valleys with a barrier of under 15 meV between them count as one.", "The highest power factor is sought among the dopings of 10¹⁷ to 10²¹ per cm³ that give the coefficient the carriers' own sign, and leave the Fermi level within 0.5 eV of the gap. At 300, 600 and 900 K it is still rising at one of those limits."]}, "run_times": {"this_property": ["r²SCAN+U+SOC single point with band energies (10 atoms, 5×5×5 k-mesh, bands at 20 k-points): 12 s on 4 vCPUs (AMD EPYC).", "r²SCAN+U+SOC single point with band energies, 2 runs (10 atoms, 5×5×5 k-mesh): 13 s (bands at 105 k-points) and 14 s (bands at 93 k-points) on 16 vCPUs (AMD EPYC).", "BoltzTraP2, band interpolation and Boltzmann transport (10 atoms, 11 bands, 186 irreducible k-points): 9 s on 4 vCPUs (AMD EPYC).", "BoltzTraP2, band interpolation and search for valleys (10 atoms, 11 bands, 186 irreducible k-points): 3 s on 4 vCPUs (AMD EPYC).", "Together these used 8.8 vCPU-minutes."]}}